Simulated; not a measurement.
{"formula": "Pt5P2", "space_group": "C2/c", "property": "plasma frequency and Fermi velocity", "method": {"name": "r²SCAN", "program": "The DFT code and BoltzTraP2 26.3.1", "known_error": "In our tests on 28 metals, its plasma frequencies missed the measured ones by 13% in the median and were mostly too high, most of all in the magnets Fe and FeSn, at 1.7 and 2.6 times the measured."}, "notes": ["BoltzTraP2 interpolated the bands from 5772 irreducible k-points. The sums over the Fermi surface are at 300 K, without spin–orbit coupling. The plasma frequency is Drude's, unscreened. All electrons are taken to have one mean free path λ, which isn't calculated. Correlations that make electrons heavier are left out."], "values": {"plasma_frequency_eV": 3.54, "rms_fermi_velocity_1e5_m_per_s": 4.35, "resistivity_times_mean_free_path_1e-16_ohm_m2": 18.1, "lowest_plasma_frequency_eV": 3.06, "highest_plasma_frequency_eV": 3.93, "resistivity_times_mean_free_path_along_best_axis_1e-16_ohm_m2": 14.8, "resistivity_times_mean_free_path_along_worst_axis_1e-16_ohm_m2": 23.6}, "structure": {"cell": {"a": 10.874, "b": 5.41, "c": 7.466, "beta": 99.65}, "sites": [["Pt", "4e", 0, 0.1109, 0.25], ["Pt", "8f", 0.1189, 0.2744, 0.9687], ["Pt", "8f", 0.1443, 0.2254, 0.5961], ["P", "8f", 0.1585, 0.4058, 0.2767]], "relaxed_in": "r²SCAN", "starting_structure": "a calculated one from the Materials Project"}, "ground_state": {"method": "r²SCAN", "program": "dft", "energy_above_hull_meV_per_atom": 0, "magnetic_order": "none"}, "notes_on_the_results": {"notes": ["The plasma frequency is 3.93 eV at 10° from a, 3.58 along b and 3.06 at 10° from the normal to the ab plane, with a root mean square of 3.54.", "The resistivity times λ is 14.8 × 10⁻¹⁶ Ω m² at 19° from a, 18.0 along b and 23.6 at 19° from the normal to the ab plane, with a harmonic mean of 18.1."]}, "run_times": {"this_property": ["r²SCAN single point with band energies, 15 runs (14 atoms, 240 k-points): from 13 s (bands at 113 k-points) to 65 s (bands at 1,009 k-points) on 16 vCPUs, summing to 8.6 min.", "BoltzTraP2, band interpolation and Boltzmann transport, 4 runs (14 atoms): from 4 s (5 bands, 113 irreducible k-points) to 26 s (6 bands, 2,018 irreducible k-points) on 4 vCPUs (Intel Xeon), summing to 41 s.", "BoltzTraP2, band interpolation and Boltzmann transport (14 atoms, 6 bands, 5,772 irreducible k-points): 99 s on 32 vCPUs (AMD EPYC).", "Together these used 3.2 vCPU-hours."]}}